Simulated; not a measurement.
{"formula": "PbTiO3", "space_group": "Pm-3m", "property": "surface energy and band edges", "of": {"face": "(2 1 0)", "termination": "half a plane of PbO, with TiO2 at 0.88 Å beneath it as cut"}, "method": {"name": "r²SCAN on a slab, with HSE06 for the band edges that are marked so", "program": "dft", "known_error": "In our tests on ten faces, ionisation energies were on average 0.4 eV off in HSE06 and 0.8 in r²SCAN, and up to 1.1 and 1.7 too low (MgO), and seven faces' affinities 0.3 and 0.4 eV off on average, and up to 0.9 and 1.2; the surface energy is untested."}, "notes": ["The cut leaves half of one plane on each side, and a face that ends in a whole plane can have very different values.", "The cut breaks 28.9 Pb–O (2.78 Å) and 8.7 Ti–O (1.97 Å) bonds per nm², for the two new faces together.", "The slab is bare and stoichiometric. A learned potential (PET-OMat) chose its cut and starting positions, from which r²SCAN relaxed it, with its middle held. A reconstruction may have been missed.", "The remaining notes are on the crystal's structure and ground state.", "A real form can lie above another if it is made at high pressure or temperature. DFT can also misrank two forms, as r²SCAN puts rutile above anatase, and hcp Co above bcc.", "The gap in r²SCAN is typically 20 to 30% too narrow, by our tests."], "caution": "Some of these results are doubtful; see the notes after them.", "values": {"surface_energy_J_per_m2": null, "ionisation_energy_eV": 5.5, "electron_affinity_eV": 3.58, "ionisation_energy_hse06_eV": 5.85, "electron_affinity_hse06_eV": 3.12, "gap_at_face_eV": 1.92, "tensile_surface_stress_averaged_over_directions_N_per_m": 0.0, "outer_atoms_move_out_from_slab_middle_A": {"Pb": -0.17, "O": -0.13}}, "measured": ["Measured on PbTiO3 (P4mm): ionisation energy 6.9 eV (valence band maximum relative to vacuum)."], "structure": {"cell": {"a": 3.935}, "sites": [["Pb", "1a", 0, 0, 0], ["Ti", "1b", 0.5, 0.5, 0.5], ["O", "3c", 0, 0.5, 0.5]], "relaxed_in": "r²SCAN", "starting_structure": "a measured one from the Crystallography Open Database", "slab": {"atoms": 90, "thickness_A": 15.8, "surface_cell": {"a": 7.87, "b": 8.8, "gamma": 90.0}}}, "ground_state": {"method": "r²SCAN", "program": "dft", "energy_above_hull_meV_per_atom": 30, "magnetic_order": "none"}, "notes_on_the_results": {"notes": ["Relaxed in a learned potential, the crystal would itself distort in this face's cell. That may have lowered the surface energy by up to 0.09 J/m², so it isn't given as a value. The slab's free planes may have distorted too, so its other values are less sure.", "Relaxing moves Pb atoms by up to 2.4 Å, so the values are of a face that has rearranged, and may no longer end as it was cut.", "The surface energy isn't converged with thickness: a thinner slab gives 0.84 J/m².", "The surface stress isn't converged with thickness: a thinner slab gives 0.8 N/m.", "The values leave out spin–orbit coupling, which takes the crystal's gap from 1.92 to 1.88 eV, and can move both band edges.", "The remaining notes are on the crystal's structure and ground state.", "The crystal lies 30 meV per atom above another structure of this formula, a measured one (COD 2107521) in space group P4mm."]}, "run_times": {"this_property": ["The learned potential PET-OMat, first guess at the structure, which DFT may not use (5 atoms): 9 s on 4 vCPUs (AMD EPYC).", "The learned potential PET-OMat, screening and relaxations of candidate slabs, 3 runs (at most 128 atoms): from 62 s (1 face) to 4.7 min (7 faces) on 16 vCPUs, summing to 7.5 min.", "r²SCAN relaxation in a fixed cell, 6 runs (cell with vacuum): from 3.6 min (60 atoms, 6 k-points, 6 steps) to 78 min (140 atoms, 6 k-points, 32 steps) on 16 vCPUs (AMD EPYC), summing to 3.2 h.", "r²SCAN relaxation in a fixed cell (35 atoms, 9 k-points, cell with vacuum, 7 steps): 5.4 min on 4 vCPUs (Intel Xeon 6975P-C).", "r²SCAN relaxation in a fixed cell (90 atoms, 6 k-points, cell with vacuum, 11 steps): 42 s on one H100 GPU.", "r²SCAN single point, 13 runs: from 26 s (90 atoms, 2 k-points, cell with vacuum) to 24 min (140 atoms, 35 k-points, cell with vacuum) on 16 vCPUs (AMD EPYC), summing to 46 min.", "r²SCAN single point, 5 runs: from 3 s (10 atoms, 120 k-points) to 2.6 min (35 atoms, 12 k-points, cell with vacuum) on 4 vCPUs, summing to 3.5 min.", "r²SCAN single point with band energies, 4 runs (cell with vacuum): from 2.0 min (55 atoms, 12 k-points, bands at 22 k-points) to 23 min (140 atoms, 6 k-points, bands at 14 k-points) on 16 vCPUs (AMD EPYC), summing to 54 min.", "r²SCAN single point with band energies, 2 runs (5 atoms, bands at 1 k-point): 2 s (108 k-points) and 3 s (128 k-points) on 4 vCPUs (Intel Xeon).", "HSE06 single point, 4 runs: from 4 s (5 atoms, 128 k-points) to 75 min (60 atoms, 4 k-points, cell with vacuum) on 16 vCPUs, summing to 1.8 h.", "HSE06 single point (90 atoms, 2 k-points, cell with vacuum): 13 min on 32 vCPUs (AMD EPYC).", "Together these used 116 vCPU-hours and 42 s of an H100.", "These runs were for 4 cuts of its faces together."]}}